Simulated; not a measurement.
{"layers_of": "Si", "formula": "Si", "series": "Only the coverage changes.", "face": "Ir(100)", "about": "Part of a network of reactions for the thermal atomic layer deposition of Ir on itself. The slab was cut from the crystal at rev-vdW-DF2's lattice (a = 3.859 Å), and is 7.7 Å thick, with its lowest 60% of atoms held. In rev-vdW-DF2 its surface energy is 22% above that of the lowest face that was tried, (111). In rev-vdW-DF2's tests of this slab with Cl, CO and an adatom, a finer k-mesh than the energies' moved an energy of adsorption by up to 0.009 eV (0.5%), a wider cell (where the site was the same) by 0.02 eV (0.9%), and more held layers by 0.06 eV (3.3%), where the percentages are of those energies' mean size. This face is as it was cut. A real clean Ir(100) takes on a denser, nearly hexagonal top layer, which many adsorbates undo, and which wasn't calculated.", "method": "Plane-wave PAW DFT in our DFT code. rev-vdW-DF2 made the structures and vibrations, from starts that learned potentials proposed, and r²SCAN+rVV10, optB88-vdW and RPBE are single points on those structures. optB88-vdW is close kin to rev-vdW-DF2, so their agreement shows little. RPBE has no dispersion, so it binds large fragments too weakly, to the slab and to each other. A star marks what is adsorbed. Energies are electronic, with no zero-point energy unless they say so. PET-MAD ran with D3 dispersion. The slab is Ir80, with its lowest 48 atoms held, in a cell of 1.19 nm² by 25 Å, with a dipole correction. Its k-mesh is 2×2 shifted for structures and 3×3 shifted for energies, which are extrapolated from a Gaussian smearing of 0.2 eV. Each energy had a search for lower electronic states. rev-vdW-DF2's also tested for a magnet, and the other methods have spin only where it found one. Each layer is the lowest that was found with every copy whole and touching the slab, and with no atom of the slab over about 1.8 Å from its site. It has to repeat with the cell, so an order that doesn't fit is missed. Copies may not come within bonding distance, of about 1.25 single bonds, except by metal, Si or B atoms, or as bare P. Nothing here tests a layer against breaking up, or against a compound of the film.", "known_errors": ["Against 9 binding energies of H, O and small molecules on Ru, Rh and Ir, derived from measurements, the mean absolute error was 0.33 eV (29% of the mean size) in rev-vdW-DF2, 0.49 (43%) in r²SCAN+rVV10, 0.33 (29%) in optB88-vdW and 0.29 (25%) in RPBE. In rev-vdW-DF2, all of them were too strong. RPBE's error is mostly that of NH₃ and two alkanes, which it binds too weakly or not at all. In rev-vdW-DF2, 7 differences between them of over 0.2 eV (0.61 on average) were 25% off, and 100% had the right sign. So rev-vdW-DF2 missed our pass mark (0.2 eV and 25%, with differences under 50% off and 85% right in sign). Trends between faces are barely tested. No measured case had a halogen, a precursor or a large ligand, or was on Mo or a compound.", "Against the 7 densest layers seen in vacuum on Ru and Rh, the mean absolute error was 0.10 of a layer (17% of the mean size) in rev-vdW-DF2, 0.14 (23%) in r²SCAN+rVV10, 0.10 (17%) in optB88-vdW and 0.08 (14%) in RPBE. Ours end where one more molecule binds by under 30 kT, partly at assumed temperatures, and Cl's and Br's were 56% and 31% too dense in rev-vdW-DF2, though slow sticking may limit the measured ones. Against 2 measured falls of binding with coverage on Ru, the mean absolute error was 0.18 eV (41% of the mean size) in rev-vdW-DF2, 0.15 (34%) in r²SCAN+rVV10, 0.18 (40%) in optB88-vdW and 0.07 (16%) in RPBE. So rev-vdW-DF2 met our pass mark (20% in the layers, and 0.2 eV and 50% in the falls). No measured case was of a large ligand, or on Mo or a compound.", "For 42 random fragments and faces, a search twice as long from another seed differed by 0.010 eV a copy on average over 216 counts (4% of their mean change with coverage), and 0.24 at worst, where no atom of the slab had moved by over 0.8 Å. Where one had, it was 0.037 eV a copy on average over 69 counts (11% of their mean change with coverage), and 0.23 at worst.", "In 54 random cases with no spin in the narrower cells, VASP's r²SCAN+rVV10 gave the changes in a copy's mean energy with coverage within 0.011 eV of this program's on average (2.4% of their mean size), and 0.05 eV at worst."], "search": "At each count the learned potential PET-MAD began 64 to 96 relaxations, of ordered and random arrangements and of changes to the lowest. Another learned potential also ranked the lowest, with short anneals. DFT relaxed up to 4 of each count, and a lower one may exist.", "reaction": "SiH4(g) → Si* + 2 H2(g)", "how_to_read": "A further copy's energy is the mean for those added since the row before. Structures have z from the clean slab's highest atom. Only the last listed copy vibrates, with everything else still, and it needn't be a typical one.", "clean_face_in_rev-vdW-DF2": {"sides_Å": [[10.91, 0.0], [0.0, 10.91]], "repeats_of_its_smallest_cell": 16, "work_function_eV": 5.81, "highest_atoms_Å": "Ir 1.36 1.36 -1.82; Ir 1.36 4.09 -1.82; Ir 1.36 6.82 -1.82; Ir 1.36 9.55 -1.82; Ir 4.09 1.36 -1.82; Ir 4.09 4.09 -1.82; Ir 4.09 6.82 -1.82; Ir 4.09 9.55 -1.82; Ir 6.82 1.36 -1.82; Ir 6.82 4.09 -1.82; Ir 6.82 6.82 -1.82; Ir 6.82 9.55 -1.82; Ir 9.55 1.36 -1.82; Ir 9.55 4.09 -1.82; Ir 9.55 6.82 -1.82; Ir 9.55 9.55 -1.82; Ir 0.00 0.00 0.00; Ir 0.00 2.73 0.00; Ir 0.00 5.46 0.00; Ir 0.00 8.19 0.00; Ir 2.73 0.00 0.00; Ir 2.73 2.73 0.00; Ir 2.73 5.46 0.00; Ir 2.73 8.19 0.00; Ir 5.46 0.00 0.00; Ir 5.46 2.73 0.00; Ir 5.46 5.46 0.00; Ir 5.46 8.19 0.00; Ir 8.19 0.00 0.00; Ir 8.19 2.73 0.00; Ir 8.18 5.46 0.00; Ir 8.19 8.19 0.00"}, "layers": [{"copies": 1, "per_nm²": 0.8, "each_further_copy_eV": {"rev-vdW-DF2": -2.47, "r²SCAN+rVV10": -2.67, "optB88-vdW": -2.31, "RPBE": -2.11, "range": "0.56 eV, 23% of their mean size (0.36 eV without RPBE)", "signs": "agree"}, "in_rev-vdW-DF2": {"copies_by_their_bonds": {"Si to 4 Ir": 1}, "bonds_to_the_slab_Å": {"Si–Ir": "2.41"}, "mean_bader_charge_e": 0.86, "work_function_eV": 5.65, "largest_move_of_a_slab_atom_Å": 0.07, "the_last_copy's_wavenumbers_cm-1": "266 267 293", "structure_Å": "Si 1.36 1.36 1.44"}}, {"copies": 3, "per_nm²": 2.5, "each_further_copy_eV": {"rev-vdW-DF2": -2.51, "r²SCAN+rVV10": -2.72, "optB88-vdW": -2.34, "RPBE": -2.13, "range": "0.59 eV, 24% of their mean size (0.38 eV without RPBE)", "signs": "agree"}, "mean_of_all_copies_eV": {"rev-vdW-DF2": -2.5, "r²SCAN+rVV10": -2.7, "optB88-vdW": -2.33, "RPBE": -2.12}, "in_rev-vdW-DF2": {"copies_by_their_bonds": {"Si to 4 Ir": 3}, "bonds_to_the_slab_Å": {"Si–Ir": "2.40 to 2.41"}, "to_the_nearest_other_copy_Å": "5.46", "mean_bader_charge_e": 0.86, "work_function_eV": 5.38, "largest_move_of_a_slab_atom_Å": 0.06, "the_last_copy's_wavenumbers_cm-1": "266 267 296", "structure_Å": "Si -1.36 1.36 1.44; Si 4.09 6.82 1.44; Si 4.09 1.36 1.45"}}, {"copies": 6, "per_nm²": 5.0, "each_further_copy_eV": {"rev-vdW-DF2": -2.29, "r²SCAN+rVV10": -2.45, "optB88-vdW": -2.12, "RPBE": -1.88, "range": "0.57 eV, 26% of their mean size (0.33 eV without RPBE)", "signs": "agree"}, "mean_of_all_copies_eV": {"rev-vdW-DF2": -2.39, "r²SCAN+rVV10": -2.58, "optB88-vdW": -2.22, "RPBE": -2.0}, "in_rev-vdW-DF2": {"copies_by_their_bonds": {"Si to 4 Ir": 6}, "bonds_to_the_slab_Å": {"Si–Ir": "2.39 to 2.42"}, "to_the_nearest_other_copy_Å": "3.92 to 3.93", "mean_bader_charge_e": 0.89, "work_function_eV": 5.0, "largest_move_of_a_slab_atom_Å": 0.1, "the_last_copy's_wavenumbers_cm-1": "265 272 295", "structure_Å": "Si 9.55 4.09 1.54; Si 6.73 6.82 1.48; Si 1.46 1.36 1.48; Si 9.55 9.55 1.54; Si 6.73 1.36 1.48; Si 1.46 6.82 1.48"}}, {"copies": 8, "per_nm²": 6.7, "each_further_copy_eV": {"rev-vdW-DF2": -2.12, "r²SCAN+rVV10": -2.26, "optB88-vdW": -1.94, "RPBE": -1.7, "range": "0.56 eV, 28% of their mean size (0.32 eV without RPBE)", "signs": "agree"}, "mean_of_all_copies_eV": {"rev-vdW-DF2": -2.33, "r²SCAN+rVV10": -2.5, "optB88-vdW": -2.15, "RPBE": -1.93}, "in_rev-vdW-DF2": {"copies_by_their_bonds": {"Si to 4 Ir": 8}, "bonds_to_the_slab_Å": {"Si–Ir": "2.41"}, "to_the_nearest_other_copy_Å": "3.86", "mean_bader_charge_e": 0.9, "work_function_eV": 4.82, "largest_move_of_a_slab_atom_Å": 0.09, "the_last_copy's_wavenumbers_cm-1": "272 273 279", "structure_Å": "Si 4.09 1.37 1.52; Si 6.82 4.09 1.53; Si 9.55 6.82 1.52; Si 1.36 9.55 1.53; Si 1.36 4.09 1.53; Si 4.09 6.82 1.52; Si 6.82 9.55 1.53; Si 9.55 1.37 1.52"}}, {"copies": 10, "per_nm²": 8.4, "each_further_copy_eV": {"rev-vdW-DF2": -0.26, "r²SCAN+rVV10": -0.17, "optB88-vdW": -0.04, "RPBE": 0.01, "range": "0.27 eV, 225% of their mean size (0.22 eV without RPBE)", "signs": "too near zero to tell"}, "mean_of_all_copies_eV": {"rev-vdW-DF2": -1.91, "r²SCAN+rVV10": -2.03, "optB88-vdW": -1.73, "RPBE": -1.54}, "in_rev-vdW-DF2": {"copies_by_their_bonds": {"Si to 4 Ir": 10}, "bonds_to_the_slab_Å": {"Si–Ir": "2.40 to 2.65"}, "to_the_nearest_other_copy_Å": "2.81", "contacts_of_bonding_length_between_copies": {"Si–Si": 8}, "mean_bader_charge_e": 0.78, "work_function_eV": 5.11, "largest_move_of_a_slab_atom_Å": 0.1, "the_last_copy's_wavenumbers_cm-1": "125 125 210", "structure_Å": "Si 6.82 6.76 1.57; Si 6.82 1.42 1.57; Si 1.36 6.88 1.57; Si 1.36 1.30 1.57; Si 4.15 4.09 1.57; Si 9.61 9.55 1.57; Si 6.82 9.55 1.92; Si 4.03 9.55 1.57; Si 9.49 4.09 1.57; Si 1.37 4.09 1.92"}}, {"copies": 12, "per_nm²": 10.1, "each_further_copy_eV": {"rev-vdW-DF2": -0.42, "r²SCAN+rVV10": -0.43, "optB88-vdW": -0.24, "RPBE": -0.16, "range": "0.27 eV, 86% of their mean size (0.19 eV without RPBE)", "signs": "agree"}, "mean_of_all_copies_eV": {"rev-vdW-DF2": -1.66, "r²SCAN+rVV10": -1.77, "optB88-vdW": -1.48, "RPBE": -1.31}, "in_rev-vdW-DF2": {"copies_by_their_bonds": {"Si to 4 Ir": 11, "Si to 1 Ir": 1}, "bonds_to_the_slab_Å": {"Si–Ir": "2.35 to 2.83"}, "to_the_nearest_other_copy_Å": "2.32 to 2.82", "contacts_of_bonding_length_between_copies": {"Si–Si": 15}, "mean_bader_charge_e": 0.71, "work_function_eV": 5.05, "largest_move_of_a_slab_atom_Å": 0.26, "the_last_copy_is_bonded": "Si to 4 Ir", "the_last_copy's_wavenumbers_cm-1": "243 250 273", "structure_Å": "Si 1.31 6.87 1.64; Si 3.93 9.65 1.67; Si 6.85 1.48 1.55; Si 9.49 4.08 1.58; Si 6.75 9.48 1.63; Si 8.09 -0.10 2.98; Si 1.34 4.07 1.92; Si 4.02 6.76 1.95; Si 4.14 4.04 1.64; Si 6.92 6.66 1.67; Si 9.66 9.58 1.55; Si 1.35 1.31 1.58"}}, {"copies": 16, "per_nm²": 13.4, "each_further_copy_eV": {"rev-vdW-DF2": -0.38, "r²SCAN+rVV10": -0.45, "optB88-vdW": -0.18, "RPBE": -0.15, "range": "0.30 eV, 103% of their mean size (0.27 eV without RPBE)", "signs": "agree"}, "mean_of_all_copies_eV": {"rev-vdW-DF2": -1.34, "r²SCAN+rVV10": -1.44, "optB88-vdW": -1.16, "RPBE": -1.02}, "in_rev-vdW-DF2": {"copies_by_their_bonds": {"Si to 4 Ir": 13, "Si to 1 Ir": 3}, "bonds_to_the_slab_Å": {"Si–Ir": "2.34 to 2.98"}, "to_the_nearest_other_copy_Å": "2.34 to 2.70", "contacts_of_bonding_length_between_copies": {"Si–Si": 27}, "mean_bader_charge_e": 0.66, "work_function_eV": 4.71, "largest_move_of_a_slab_atom_Å": 0.37, "the_last_copy_is_bonded": "Si to 4 Ir", "the_last_copy's_wavenumbers_cm-1": "231 273 375", "structure_Å": "Si 4.22 1.34 1.58; Si 3.92 4.12 1.63; Si 2.87 2.51 3.10; Si 9.74 3.99 1.60; Si 6.92 9.78 1.71; Si 6.86 6.84 1.77; Si 3.93 9.59 1.60; Si 3.93 6.79 1.77; Si 1.28 1.39 1.58; Si 9.35 1.27 1.82; Si 5.38 8.38 3.03; Si 9.80 9.52 1.86; Si 8.31 5.28 3.03; Si 1.36 6.82 1.70; Si 9.73 6.88 1.77; Si 6.83 3.86 1.69"}}, {"copies": 20, "per_nm²": 16.8, "each_further_copy_eV": {"rev-vdW-DF2": -0.06, "r²SCAN+rVV10": -0.08, "optB88-vdW": 0.21, "RPBE": 0.19, "range": "0.29 eV, 215% of their mean size (0.29 eV without RPBE)", "signs": "differ"}, "mean_of_all_copies_eV": {"rev-vdW-DF2": -1.08, "r²SCAN+rVV10": -1.17, "optB88-vdW": -0.88, "RPBE": -0.78}, "in_rev-vdW-DF2": {"copies_by_their_bonds": {"Si to 4 Ir": 16, "Si to 1 Ir": 4}, "bonds_to_the_slab_Å": {"Si–Ir": "2.45 to 2.86"}, "to_the_nearest_other_copy_Å": "2.46", "contacts_of_bonding_length_between_copies": {"Si–Si": 48}, "mean_bader_charge_e": 0.58, "work_function_eV": 4.64, "largest_move_of_a_slab_atom_Å": 0.28, "the_last_copy_is_bonded": "Si to 1 Ir", "the_last_copy's_wavenumbers_cm-1": "225 233 233", "structure_Å": "Si 4.01 4.17 1.76; Si 4.01 1.28 1.76; Si 6.90 1.28 1.77; Si 6.90 6.74 1.76; Si 4.01 6.74 1.76; Si 4.01 9.63 1.76; Si 6.90 9.63 1.76; Si 9.47 4.17 1.76; Si 1.44 4.17 1.76; Si 9.47 1.28 1.76; Si 1.44 1.28 1.76; Si 0.00 2.73 3.14; Si 5.46 8.19 3.14; Si 9.47 6.74 1.76; Si 1.44 6.74 1.76; Si 9.47 9.63 1.76; Si 1.44 9.63 1.76; Si 0.00 8.19 3.14; Si 6.90 4.17 1.77; Si 5.46 2.73 3.14"}}], "denser_layers": "With 21 copies DFT's relaxations left no such layer: a copy rose out of contact with the slab (7 starts). So the last row is where the search ended, and a real layer may saturate before or after it.", "unevenness": "In rev-vdW-DF2 these counts lie above patches of a thinner and a denser layer: 10 (0.21 eV a cell). Either the copies gather into islands, or the cell or the search missed a lower arrangement.", "lower_structures": ["In rev-vdW-DF2, with 16 in the cell, a start in which a copy rose out of contact with the slab ended 0.26 eV a cell lower, so that layer is at best metastable."], "whether_the_methods_agree_on_further_copies": {"margin_eV": 0.05, "on_each_member's_sign": {"agree": 6, "disagree": 1, "too_close_to_tell": 1}, "on_each_pair's_order": {"agree": 26, "disagree": 0, "too_close_to_tell": 2}}, "run_times": ["a search for a fragment's layers with the learned potential PET-MAD (105 atoms): 2,348 s on 16 vCPUs (AMD EPYC).", "anneals by molecular dynamics, and relaxations with a learned potential, and not DFT, 10 runs (81 to 102 atoms): 95 to 157 s each on one shared H100.", "relaxations with a learned potential, and not DFT, 10 runs (81 to 102 atoms): 1 to 2 s each on one shared H100.", "rev-vdW-DF2 relaxation of a slab in our DFT code, 42 runs (80 to 102 atoms): 58 to 758 s each on 16 vCPUs (AMD EPYC, Intel Xeon).", "rev-vdW-DF2 single point on a slab in our DFT code, with a search for lower electronic states, 10 runs (80 to 100 atoms): 29 to 954 s each on 16 vCPUs (AMD EPYC, Intel Xeon).", "r²SCAN+rVV10 single point on a slab in our DFT code, with a search for lower electronic states, 9 runs (80 to 100 atoms): 151 to 439 s each on 16 vCPUs (AMD EPYC, Intel Xeon).", "optB88-vdW single point on a slab in our DFT code, with a search for lower electronic states, 9 runs (80 to 100 atoms): 49 to 192 s each on 16 vCPUs (AMD EPYC, Intel Xeon).", "RPBE single point on a slab in our DFT code, with a search for lower electronic states, 9 runs (80 to 100 atoms): 42 to 250 s each on 16 vCPUs (AMD EPYC, Intel Xeon).", "rev-vdW-DF2 force constants of an adsorbate by finite differences in our DFT code, 8 runs (81 to 100 atoms): 121 to 459 s each on 16 vCPUs (AMD EPYC, Intel Xeon)."]}